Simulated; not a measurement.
{"formula": "VCrB4", "space_group": "Immm", "property": "altermagnetism and spin splitting", "method": {"name": "r²SCAN", "program": "dft", "known_error": "Its classing of a given order agreed with a second analysis for all 137 antiferromagnets in our tests, so it is as sure as the calculated order and structure."}, "notes": ["In the calculated order, spins are opposed in all of the Cr–V pairs at 2.96 Å and in none of the Cr–Cr pairs at 2.97 Å. The real crystal's pattern can be another.", "The remaining notes are on the crystal's structure and ground state.", "r²SCAN puts the magnetic metals Cr, Fe and Co too low in energy beside many of their compounds, so one that has been made can seem unstable, most of all where that element is among its competing phases.", "r²SCAN can give a metal moments that are too large, or that the real one lacks, and can choose the wrong order."], "caution": "The crystal's structure or ground state is in some doubt; see the notes after the results.", "values": {"is_altermagnet": false, "largest_spin_moment_within_a_sphere_μB": 1.98}, "structure": {"cell": {"a": 2.969, "b": 5.124, "c": 6.21}, "sites": [["V", "2a", 0, 0, 0], ["Cr", "2c", 0.5, 0.5, 0], ["B", "8l", 0, 0.3334, 0.2496]], "relaxed_in": "r²SCAN", "starting_structure": "a calculated one from the Open Quantum Materials Database"}, "ground_state": {"method": "r²SCAN", "program": "dft", "energy_above_hull_meV_per_atom": 18, "magnetic_order": "antiferromagnetic", "kind_of_order_is_decided_in_this_method": false}, "notes_on_the_results": {"notes": ["It isn't an altermagnet, since a translation takes one spin's atoms to the other's, which makes the two spins' bands the same at every k-point. None of the orders that were searched is one.", "The remaining notes are on the crystal's structure and ground state.", "Another structure of this formula, one from the Materials Project in space group P6/mmm, lies 18 meV per atom below the crystal.", "The magnetic order is undecided, since the lowest states are too close to rank with confidence."]}}